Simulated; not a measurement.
{"formula": "KCr3Te3", "space_group": "P6_3/m", "property": "relaxed structure and formation energy", "method": {"name": "r²SCAN", "program": "dft", "known_error": "On compounds other than oxides and halides in our tests, it missed measured formation enthalpies by 0.06 eV per atom and volumes by 1.6% on average. Its competing phases and elements may have used any of our builds. Put on one zero, their energies agreed within 0.13 meV per atom in nine of ten, but about one magnetic run in fifty ended in another state."}, "notes": ["A learned potential took the relaxation's first steps, and DFT finished it. No distortion of lower symmetry was looked for, except any that an order of spins or orbitals brings, so the crystal may be unstable against one.", "The values with spin–orbit coupling rest on a further run, with no atom moved and the spins started along c. All the others leave it out.", "The hull is built from a list of measured and predicted phases of these elements, in the same method. Most of those were relaxed by a learned potential and then loosely by DFT, which in a few left the potential's cell as it was.", "In our tests the cohesive energies of 22 transition metals missed by 0.4 eV per atom on average, and a compound carries its elements' errors in proportion.", "The formation energy is relative to bcc K, antiferromagnetic bcc Cr and trigonal Te.", "Our list of phases has no other structure of this formula, so none was compared.", "r²SCAN can choose the wrong magnetic order, or give one to a crystal that really has none.", "r²SCAN puts the magnetic metals Cr, Fe and Co too low in energy beside many of their compounds, so this crystal's energy above the hull may be too high."], "caution": "Some of these results are doubtful; see the notes after them.", "structure": {"cell": {"a": 9.682, "c": 4.739}, "sites": [["K", "2c", "1/3", "2/3", 0.25], ["Cr", "6h", 0.0385, 0.1983, 0.25], ["Te", "6h", 0.3563, 0.2883, 0.25]], "relaxed_in": "r²SCAN", "before_relaxation": {"source": "a guess, made by putting other elements into another crystal's structure, and relaxing or resizing it with learned potentials", "space_group": "P6_3/m", "cell": {"a": 9.633, "c": 4.271}, "sites": [["K", "2c", "1/3", "2/3", 0.25], ["Cr", "6h", 0.0236, 0.1517, 0.25], ["Te", "6h", 0.3444, 0.2915, 0.25]]}}, "values": {"formation_energy_eV_per_atom": -0.563, "energy_above_hull_meV_per_atom": 19, "cohesive_energy_eV_per_atom": 3.15, "band_gap_eV": 0.65, "gap_is_direct": false, "least_direct_gap_eV": 0.69, "density_g_per_cm3": 4.99, "volume_Å3_per_atom": 27.48, "magnetic_order": "antiferromagnetic", "kind_of_order_is_decided_in_this_method": true, "net_moment_μB_per_formula_unit": 0.0, "formation_energy_with_spin_orbit_eV_per_atom": -0.556, "band_gap_with_spin_orbit_eV": 0.57, "dimensions_of_bonding": 3, "is_polar": false, "nearest_neighbours_Å": {"Cr–Te": 2.75, "K–Te": 3.68}, "neighbours": {"K": "9 Te (6 at 3.68 and 3 at 3.78 Å)", "Cr": "4 Te (1 at 2.75 and 3 at 2.76 Å) and 6 Cr (4 at 2.95 and 2 at 3.05 Å)", "Te": "4 Cr (1 at 2.75 and 3 at 2.76 Å) and 3 K (2 at 3.68 and 1 at 3.78 Å)"}, "shortest_distances_of_other_pairs_Å": {"K–Cr": 3.97}, "lowest_mixture_of_other_formulas": [{"formula": "KCrTe2", "space_group": "P-3m1", "share_of_atoms": 0.571, "formation_energy_eV_per_atom": -0.817, "structure_is_from": "OQMD"}, {"formula": "Cr3Te4", "space_group": "C2/m", "share_of_atoms": 0.25, "formation_energy_eV_per_atom": -0.462, "structure_is_from": "the Materials Project"}, {"formula": "Cr", "share_of_atoms": 0.179}], "energy_above_that_mixture_meV_per_atom": 19}, "notes_on_the_results": {"notes": ["Through its 4 Te, Cr shares edges with 4 Cr, and corners with 4 Cr (Cr–Te–Cr 67 to 119°). That count leaves out K.", "The band gap is indirect, from K to M. At their nearest, the two edges' k-points lie 0.22 Å⁻¹ apart. The least direct gap lies at M.", "Without a U, the gap in r²SCAN of a compound with moments on an open d shell can be several times too narrow."]}, "run_times": {"relaxation_and_ground_state": ["The learned potential PET-OMat, first guess at the structure, which DFT may not use (14 atoms): 11 s on 4 vCPUs (AMD EPYC).", "r²SCAN single point, 9 runs (14 atoms): from 14 s to 69 s (both of those: 128 k-points, spin-polarised, light settings) on 4 vCPUs, summing to 5.8 min.", "r²SCAN single point, 31 runs: from 7 s to 2.7 min (both of those: 14 atoms, 128 k-points, spin-polarised, light settings) on 16 vCPUs, summing to 20 min.", "r²SCAN relaxation, 12 runs (14 atoms): from 13 s (144 k-points, 5 steps) to 4.2 min (144 k-points, spin-polarised, 14 steps) on 16 vCPUs, summing to 18 min.", "r²SCAN single point, 2 runs (14 atoms, 128 k-points, spin-polarised, light settings): 6.7 to 11 min each on 16 vCPUs (Intel Xeon).", "r²SCAN single point with band energies, 2 runs (14 atoms, 128 k-points, spin-polarised): 38 s (bands at 12 k-points) and 50 s (bands at 62 k-points) on 16 vCPUs (Intel Xeon).", "r²SCAN single point with band energies (14 atoms, 54 k-points, bands at 6 k-points, spin-polarised): 60 s on 4 vCPUs (Intel Xeon).", "r²SCAN+SOC single point with band energies (14 atoms, 54 k-points, bands at 6 k-points): 65 s on 16 vCPUs (Intel Xeon).", "Together these used 16 vCPU-hours."]}}